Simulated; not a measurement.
{"formula": "Ba2PuNbO6", "space_group": "C2/m", "property": "refractive index and optical absorption", "method": {"name": "r²SCAN by independent particles, moved to HSE06's gap, without excitons, local fields, phonons or spin–orbit coupling", "program": "dft", "known_error": "In our test on PbTe, whose gap spin–orbit coupling nearly closes, this method falsely made it a solar cell of 28% efficiency."}, "notes": ["Spin–orbit coupling, which is left out, splits a partly filled f shell, and may change the gap and this spectrum markedly.", "The onsets share the error of HSE06's gap. We have no test on such magnets, and in our tests on four magnetic dioxides of actinides HSE06 missed the measured gap by 0.3 eV on average.", "Coordinates of k are in the reciprocal axes of the conventional cell.", "The remaining notes are on the crystal's structure and ground state.", "A partly filled 5f shell has several states in r²SCAN, and a calculation can end in one that is up to 0.1 eV per atom above the lowest, with another gap and another ranking of the magnetic orders.", "r²SCAN puts the filled 5f levels of plutonium too high and the empty ones too low, so the real gap may be much wider than r²SCAN's, as it was by 1.5 to 2 eV in our tests of three dioxides.", "The ground state's two gaps alone don't show whether spin–orbit coupling has inverted the bands.", "With spin–orbit coupling a gap in r²SCAN is usually too narrow, unless the bands are inverted, so it needn't be nearer the real one than the gap without.", "r²SCAN can choose the wrong magnetic order, or give one to a crystal that really has none."], "caution": "Some of these results are doubtful; see the notes after them.", "values": {"refractive_index_at_long_wavelengths": 2.33, "electronic_permittivity": 5.42, "refractive_index_at_589_nm": 2.69, "refractive_index_at_589_nm_by_polarisation": {"along b": 2.51, "nearly perpendicular to the bc plane": 2.52, "at 5° from c": 3.03}, "birefringence_at_long_wavelengths": 0.158, "birefringence_at_589_nm": 0.52, "abbe_number": null, "onset_of_direct_absorption_at_1_per_μm_eV": 1.8, "onset_above_band_gap_eV": 0.1, "onset_of_direct_absorption_at_10_per_μm_eV": 1.93, "direct_absorption_at_589_nm_per_μm": 17, "efficiency_of_an_ideal_solar_cell_0.5_μm_thick_by_direct_absorption_percent": 25.5}, "structure": {"cell": {"a": 10.48, "b": 6.01, "c": 6.077, "beta": 124.95}, "sites": [["Ba", "4i", 0.2488, 0, 0.7441], ["Pu", "2a", 0, 0, 0], ["Nb", "2d", 0, 0.5, 0.5], ["O", "4i", 0.27, 0, 0.2122], ["O", "8j", 0.0314, 0.2651, 0.3007]], "relaxed_in": "r²SCAN", "starting_structure": "a calculated one, made by putting other elements into a structure from the Materials Project or the Crystallography Open Database and relaxing it with the learned potential PET-OMat"}, "ground_state": {"method": "r²SCAN", "program": "dft", "energy_above_hull_meV_per_atom": 0, "magnetic_order": "ferromagnetic", "kind_of_order_is_decided_in_this_method": false}, "notes_on_the_results": {"notes": ["Spin–orbit coupling takes much of r²SCAN's gap, so this spectrum, which lacks it, may be far from the real one.", "Every transition is moved up by 1.22 eV, which makes the least direct gap 1.76 eV, as in HSE06. The band gap in HSE06 is 1.70 eV, and without phonons nothing is absorbed between the two.", "The transition across r²SCAN's least direct gap, at the zone-boundary point k = (1, 0, 0), is weak: its Kane energy 2|p|²/m is 0.03 eV, as a mean over polarisations. No transition at that point up to 3.0 eV higher has a mean Kane energy of 1 eV.", "Some polarisation reaches 1 per μm at 1.79 eV, and at 1.93 eV all of them do, a spread of 0.14 eV. The first polarisation lies at 7° from c and the last at 58° from a, 74° apart.", "Up to 9 eV, the mean ε₂, smoothed by 0.1 eV, has peaks of 4.1 at 2.1 eV and 7.0 at 6.5 eV.", "Light of 589 nm lies above the direct gap, so the index there is the real part of a complex one, which we haven't tested and which can change fast with the wavelength. The mean index doesn't rise from 656 nm to 486, where it is 3.01 and 2.14, so it has no Abbe number.", "Sunlight (AM1.5G) offers 22.5 mA/cm² above the band gap of 1.70 eV, of which a film 500 nm thick on a mirror, with no reflection at its front, absorbs 19.9 by direct transitions. With only the radiative loss of a perfect absorber with that gap, a film's efficiency would be 25.5%. That is as uncertain as the absorption near the edge.", "The shift exceeds the gap that it corrects, so the strength of the absorption near the edge is uncertain. Where that absorption is strong, the index is uncertain too, even at long wavelengths. In a magnet one shift for all transitions is crude, and those within an ion's own shell, which colour many such crystals, are missing. With Pu, spin–orbit coupling could lower the edge by anything from almost nothing to about 1.2 eV, and no value from this spectrum is corrected for that. If p, d or f levels of Pu form a band edge, spin–orbit coupling mixes them, which can brighten a weak or forbidden transition, though not one that parity forbids, and can shrink the spread between polarisations. r²SCAN misplaces the f levels of Pu, so the transitions from or to them are unreliable.", "The remaining notes are on the crystal's structure and ground state.", "The ground state's moments on plutonium are the spins alone, without the orbital moments that spin–orbit coupling brings. The real moments on plutonium, and their order, may be quite different, or they may vanish.", "The magnetic order is undecided, since the lowest states are too close to rank with confidence.", "The gap depends on the order: in r²SCAN and on the same k-points, another state, with opposed spins and no net moment, has a gap that is 0.20 eV wider."]}, "run_times": {"this_property": ["HSE06 single point with band energies, 2 runs (10 atoms, 48 k-points, bands at 5 k-points, spin-polarised): 3.5 to 5.3 min each on 16 vCPUs (AMD EPYC).", "PBEsol+U single point, 3 runs (10 atoms, 16 k-points, spin-polarised): 4 to 22 s each on 4 vCPUs (AMD EPYC), summing to 32 s.", "PBEsol+U search for the lowest filling of the orbitals (10 atoms, 16 k-points, spin-polarised, light settings): 32 s on 4 vCPUs (AMD EPYC).", "r²SCAN single point with independent-particle optics, 2 runs (10 atoms, 6×6×6 k-mesh, spin-polarised): 36 s (1 k-point for the optics, 41 empty bands) and 3.7 min (60 empty bands, k·p interpolation between the k-points) on 16 vCPUs (AMD EPYC).", "Together these used 3.6 vCPU-hours."]}}